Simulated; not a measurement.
{"formula": "RbKPdH2", "space_group": "I4mm", "property": "refractive index and optical absorption", "method": {"name": "r²SCAN by independent particles, moved to HSE06's gap, without excitons, local fields, phonons or spin–orbit coupling", "program": "dft", "known_error": "In our tests on 54 crystals with direct gaps over 1.2 eV, it missed the refractive index measured below the gap by 3% on average, while Abbe numbers were about a quarter too high, and absorption near the edge was often only half the measured."}, "notes": ["The onsets share the error of HSE06's gap. In our tests on nine compounds of Pd, Pt or Ir without moments, none an oxide, fluoride or chloride, HSE06 missed the measured gap by 0.3 eV on average, either way.", "Coordinates of k are in the reciprocal axes of the conventional cell.", "The remaining notes are on the crystal's structure and ground state.", "The gap in r²SCAN is typically 20 to 30% too narrow, by our tests."], "values": {"refractive_index_at_long_wavelengths": 2.15, "electronic_permittivity": 4.66, "refractive_index_at_589_nm": 3.02, "refractive_index_at_589_nm_by_polarisation": {"across c": 3.53, "along c": 2.01}, "birefringence_at_long_wavelengths": 0.373, "birefringence_at_589_nm": 1.526, "abbe_number": null, "onset_of_direct_absorption_at_1_per_μm_eV": 2.03, "onset_above_band_gap_eV": 0.39, "onset_of_direct_absorption_at_10_per_μm_eV": 2.12, "direct_absorption_at_589_nm_per_μm": 8.9, "efficiency_of_an_ideal_solar_cell_0.5_μm_thick_by_direct_absorption_percent": 17.0}, "structure": {"cell": {"a": 4.209, "c": 12.553}, "sites": [["Rb", "2a", 0, 0, 0], ["K", "2a", 0, 0, 0.2697], ["Pd", "2a", 0, 0, 0.6383], ["H", "2a", 0, 0, 0.5023], ["H", "2a", 0, 0, 0.7718]], "relaxed_in": "r²SCAN", "starting_structure": "a calculated one from the Open Quantum Materials Database"}, "ground_state": {"method": "r²SCAN", "program": "dft", "energy_above_hull_meV_per_atom": 6, "magnetic_order": "none"}, "notes_on_the_results": {"notes": ["Every transition is moved up by 0.51 eV, which makes the least direct gap 2.03 eV, as in HSE06. The band gap in HSE06 is 1.64 eV, and without phonons nothing is absorbed between the two.", "The transition across r²SCAN's least direct gap, at a point near k = (0.5, 0, 0), is allowed: its Kane energy 2|p|²/m is 2.10 eV, as a mean over polarisations (3.2 across c and 0.00 along c).", "Some polarisation reaches 1 per μm at 2.03 eV, and at 3.27 eV all of them do, a spread of 1.24 eV. By axis, it is first reached at 2.03 eV across c and 3.27 eV along c.", "Up to 9 eV, the mean ε₂, smoothed by 0.1 eV, has peaks of 4.9 at 2.3 eV, 5.3 at 3.2 eV and 3.8 at 6.0 eV.", "Light of 589 nm lies above the direct gap, so the index there is the real part of a complex one, which we haven't tested and which can change fast with the wavelength. The mean index doesn't rise from 656 nm to 486, where it is 2.60 and 2.34, so it has no Abbe number.", "The mean indices, the absorption, its onsets and the efficiency are from n and k averaged over the three principal polarisations, whose permittivities are the eigenvalues of the complex tensor. The electronic permittivity is the mean of those eigenvalues in the static limit, and so needn't be the mean index squared. At 589 nm the three polarisations have indices of 2.01, 3.53 and 3.53, and coefficients 4πk/λ of 0.08, 13 and 13 per μm. Where the polarisations differ much, a real film or powder can be far from their mean, depending on its grains' size and orientation.", "Sunlight (AM1.5G) offers 24.3 mA/cm² above the band gap of 1.64 eV, of which a film 500 nm thick on a mirror, with no reflection at its front, absorbs 13.9 by direct transitions. With only the radiative loss of a perfect absorber with that gap, a film's efficiency would be 17.0%. With so indirect a gap a real film also absorbs with a phonon's help, as silicon does, and could be far more efficient."]}, "run_times": {"this_property": ["HSE06 single point with band energies (5 atoms, 147 k-points, bands at 4 k-points): 15 s on 16 vCPUs (AMD EPYC).", "r²SCAN single point with independent-particle optics (5 atoms, 147 k-points, 46 bands, k·p interpolation between the k-points): 21 s on 4 vCPUs (Intel Xeon).", "r²SCAN single point with independent-particle optics (5 atoms, 147 k-points, 1 k-point for the optics, 15 empty bands): 12 s on 4 vCPUs (Intel Xeon).", "Together these used 6.2 vCPU-minutes."]}}